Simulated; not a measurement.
{"property": "capture of carriers at a defect's level", "host": "zinc-blende AlAs", "formula": "AlAs", "space_group": "F-43m", "defect": "vanadium (V, which isn't a vacancy) on a site of Al", "symbol": "V_Al", "level": "(0/-1)", "series": ["Capture at the levels of V_Al in zinc-blende AlAs", "Capture at the (0/-1) level of V_Al in zinc-blende AlAs, alone and with a neighbouring defect", "Capture at the (0/-1) level of defects on a site of Al in zinc-blende AlAs", "Capture at the (0/-1) level of V on a cation's site, in several hosts"], "method": "Every value is calculated by DFT, and not measured, in our plane-wave PAW DFT code. Each is under its method's name: the screened hybrid HSE06; DD-r²SCAN, which is r²SCAN with a share of 1/ε∞ = 0.121 of unscreened exact exchange; the middle-range hybrid HISS; or plain r²SCAN, whose gap is too narrow. The cell has 216 sites, on r²SCAN's lattice, with a shifted 2×2×2 k-mesh and smooth cutoffs centred on 360 eV (HSE06 and HISS) and 390 eV (DD-r²SCAN and r²SCAN). The defect's runs and the band edges take large frozen cores for As. Each charge's start came from a search of many sites, shapes and spins in r²SCAN and HSE06. HSE06 relaxed those starts. To find two states that a downhill path joins, one charge's structure is then given the other charge and relaxed. Each method relaxed both states at those spins, and followed each along the line through the minima, with closed shells kept unpolarised. Lower electronic states were searched for at both minima's structures, and not at the other points. The points take a looser SCF tolerance than the default, which moved a test's energy by under 0.2 meV. Where the carrier leaves its orbital on the defect, the difference of the two curves is extended as a straight line. Levels have Kumagai and Oba's correction (Phys. Rev. B 89, 195205), and count from that method's own band edges. The ions beyond the cell are added, as a second vibration that a point charge displaces, to the relaxation energies, Huang–Rhys factors, light, barriers and cross-sections. Cross-sections follow Alkauskas, Yan and Van de Walle (Phys. Rev. B 90, 075202), on each method's anharmonic curves. All take HSE06's electron–phonon coupling with the bands within 26 meV of the edge, uncorrected for the cell's charge, and a point charge's Sommerfeld factor at HSE06's harmonic mean mass. That analysis is by our own code. There is no spin–orbit coupling, dispersion term, vibrational entropy or narrowing of the gap by vibrations.", "lab_check": {"result": "This kind missed most of the marks that were set before it was compared with measurements. Only its levels passed. The figures are HSE06's, mostly for Si, Ge and GaN, and no gate oxide or silicon nitride was checked.", "levels": "Passed in HSE06 and DD-r²SCAN, and missed in the other two. 55 of 57 were found, and missed by 0.13 eV on average (10% of the gap), and by up to 0.67. DD-r²SCAN's missed by 0.13, HISS's by 0.18 and r²SCAN's by 0.28. Differences within a host missed by 0.14 eV, which is 90% of their mean size, though those over 0.2 eV had the right sign in 93% of pairs. The only three in oxides (Ga₂O₃ and ZnO) were all about 0.4 eV too shallow (34 to 71% of their depth). HSE06's gaps of GaN and AlN are 8% too narrow, and the other hybrids' 5 to 16% too wide. Oxides' gaps may be further off.", "relaxation_energies": "Missed. 20 were too large by 0.17 eV on average (53% of the measured mean), as an offset and not a factor, and the other hybrids' were larger still. In GaN about 0.07 eV of that comes from how the measured ones are defined. Changes within a host were good to 28%, and those over 0.1 eV had the right sign in 96% of pairs. Ten phonon energies were 37% too low, largely as they leave out the ions beyond the cell.", "light": "Missed. All 16 energies were too low, by 0.45 eV on average (17%; DD-r²SCAN's missed by 12% and HISS's by 11%) and by up to 1.3 in ZnO, though changes over 0.2 eV within a host all had the right sign. Ten widths in GaN were within 11% on average, but their order was unreliable.", "cross_sections": "Missed badly. 30 of 44 got a value. The 16 that release under three times their relaxation energy were off by a median factor of 10, and by up to 10⁵. The other 14 were off by a median factor of about 6,000, and by up to 10¹⁰ or more, nearly all too low, as were all 7 at attractive centres.", "barriers": "Missed. The cross-sections' own had a value for only 11, which missed by 0.02 eV on average, or as much as their size. Of the 16 classical barriers on the curves, 8 were under 0.1 eV, and the rest were 0.12 to 2.3 eV. So a high barrier or a small cross-section here doesn't show that the real capture is slow."}, "known_error": "A random sample, of 69 levels of 25 defects, was repeated in HSE06 in a cell about twice as large, at one k-point. In gaps over 2 eV the levels moved by 0.3% of the gap on average, the relaxation energies by 1.5% of their mean and the barriers by 5% of theirs. In narrower gaps those were 1.3%, 7% and 27%, the last mostly in a few cases. Cross-sections typically moved under twofold, but at worst by over 10⁵ (in Ge). By the later, fuller set of those repeats, about one in nine distances between the minima, and one in seven Huang–Rhys factors, moved by 10% or more. Searching 26 crossings in all coordinates changed their barriers by about 20% of their mean, and lowered 5 by over 0.1 eV. In a small cell, VASP's HSE06 repeated 172 sums of the two relaxation energies to 0.3% of their mean in the wider gaps, and to 0.5% in the narrower. In one more it ended in another electronic state, and was 55% higher. A barrier that rests on an extended curve is rough. Searching 47 defects again, with three times the random moves, found a state that was over 0.1 eV lower at 5 of their 154 stable charges (3%), all in oxides.", "definitions": "Q is the mass-weighted distance along the straight line from the higher charge's minimum (x = 0) to the lower's (x = 1). A charge's relaxation energy is its energy at the other's structure above its own minimum. Its phonon energy is from the cell's curvature along Q about that minimum, and its Huang–Rhys factor counts the phonons in its relaxation. A barrier on the curves is the least classical energy at which the two states meet, with the carrier at its band's edge. Tunnelling or a crossing off the line can make a real activation energy far lower, and a repulsive centre's field adds to it. Marcus's is (released − λ)²/4λ, for the mean relaxation energy λ, where the two are within twofold. A capture is inverted if it releases more than the final charge's relaxation energy. Light's energies are vertical ones, between the level and that band's edge. They're given where they lie in the gap and both charges keep the carrier on the defect, and don't show that it glows. A width is at half height, for a Gaussian. It takes one vibration along the line for all those in the cell, and so is narrower than they would give wherever soft and stiff ones both take part. A cross-section is for direct capture by many phonons alone, into one final structure, and is the coefficient over √(3kT/m), with the density-of-states mass. It leaves out capture through excited or hydrogen-like states, other vibrations, Auger capture and light, so a real one can be far larger. The carrier is taken to be in its band, though many oxides trap holes by themselves. A host's atom between the sites, with an empty site beside it, has sometimes just swung aside by about 1 Å, with its bonds whole. A small v is a vacancy.", "band_gap_eV": {"HSE06": 2.08, "DD-r²SCAN": 2.35, "HISS": 2.38, "r²SCAN": 1.81}, "level_above_valence_band_eV": {"HSE06": 1.65, "DD-r²SCAN": 1.76, "HISS": 1.63, "r²SCAN": 1.61}, "distance_between_the_minima_u½Å": {"HSE06": 2.33, "DD-r²SCAN": 2.26, "HISS": 2.2, "r²SCAN": 2.18}, "longest_move_of_an_atom_Å": {"HSE06": 0.19, "DD-r²SCAN": 0.18, "HISS": 0.18, "r²SCAN": 0.17}, "part_of_each_relaxation_energy_from_ions_beyond_the_cell_eV": 0.03, "states": [{"charge": 0, "net_spin_μB": 2, "structure_in_HSE06": "One V lies on a 4-fold site of Al, with 4 As at 2.48 Å.", "relaxation_energy_eV": {"HSE06": 0.21, "DD-r²SCAN": 0.22, "HISS": 0.24, "r²SCAN": 0.19}, "phonon_energy_meV": {"HSE06": 17, "DD-r²SCAN": 18, "HISS": 19, "r²SCAN": 17}, "Huang_Rhys_factor": {"HSE06": 12.0, "DD-r²SCAN": 11.0, "HISS": 12.0, "r²SCAN": 10.0}}, {"charge": -1, "net_spin_μB": 3, "structure_in_HSE06": "One V lies on a 4-fold site of Al, with 4 As at 2.52 to 2.54 Å.", "relaxation_energy_eV": {"HSE06": 0.2, "DD-r²SCAN": 0.2, "HISS": 0.23, "r²SCAN": 0.17}, "phonon_energy_meV": {"HSE06": 16, "DD-r²SCAN": 17, "HISS": 19, "r²SCAN": 16}, "Huang_Rhys_factor": {"HSE06": 11.0, "DD-r²SCAN": 11.0, "HISS": 11.0, "r²SCAN": 9.3}}], "electron_capture": {"reaction": "V_Al(0) + e⁻ → V_Al(-1)", "centre": "neutral", "energy_released_eV": {"HSE06": 0.43, "DD-r²SCAN": 0.58, "HISS": 0.75, "r²SCAN": 0.2}, "barrier_rests_on_an_extended_curve_in": "HSE06, DD-r²SCAN, HISS and r²SCAN", "barrier_on_the_curves_eV": {"HSE06": 0.08, "r²SCAN": 0.0}, "Marcus's_barrier_eV": {"HSE06": 0.06, "DD-r²SCAN": 0.16, "HISS": 0.28, "r²SCAN": 0.0}, "emitted_light_eV": {"HSE06": 0.24, "DD-r²SCAN": 0.38, "HISS": 0.52}, "its_width_at_0_K_eV": {"HSE06": 0.15, "DD-r²SCAN": 0.15, "HISS": 0.17}, "absorbed_light_that_frees_the_carrier_eV": {"HSE06": 0.65, "DD-r²SCAN": 0.8, "HISS": 0.98, "r²SCAN": 0.39}, "direct_multiphonon_cross_section_at_300_K_cm²": {"HSE06": 1.4e-15, "DD-r²SCAN": 4e-17, "HISS": 2.3e-18, "r²SCAN": 8.9e-15}, "its_range_among_the_hybrids_in_decades": 2.8, "in_HSE06": {"coupling_eV_per_u½Å": 0.013, "coupling_taken_at": "V_Al(-1)", "Sommerfeld_factor_at_300_K": 1.0, "coefficient_at_300_K_cm³_per_s": 2.7e-08, "cross_section_cm²": {"150 K": 5.7e-16, "450 K": 2.1e-15}, "its_activation_energy_near_300_K_eV": 0.03}}, "hole_capture": {"reaction": "V_Al(-1) + h⁺ → V_Al(0)", "centre": "attractive", "energy_released_eV": {"HSE06": 1.65, "DD-r²SCAN": 1.76, "HISS": 1.63, "r²SCAN": 1.61}, "barrier_rests_on_an_extended_curve_in": "HSE06, DD-r²SCAN, HISS and r²SCAN", "barrier_on_the_curves_eV": {"DD-r²SCAN": "over 2.5", "r²SCAN": "over 2.5"}, "Marcus's_barrier_eV": {"HSE06": "over 2.5", "DD-r²SCAN": "over 2.5", "HISS": 2.1, "r²SCAN": "over 2.5"}, "emitted_light_eV": {"HSE06": 1.44, "DD-r²SCAN": 1.55, "HISS": 1.39, "r²SCAN": 1.42}, "its_width_at_0_K_eV": {"HSE06": 0.16, "DD-r²SCAN": 0.16, "HISS": 0.17, "r²SCAN": 0.15}, "absorbed_light_that_frees_the_carrier_eV": {"HSE06": 1.85, "DD-r²SCAN": 1.97, "HISS": 1.86, "r²SCAN": 1.78}, "doubts_on_the_cross_section": "In HSE06 the capture releases over three times its relaxation energy, where one vibration gives far too little, and other routes usually take over. An attractive centre often captures much faster through its hydrogen-like states.", "direct_multiphonon_cross_section_at_300_K_cm²": {"HSE06": "under 1e-24", "DD-r²SCAN": "under 1e-24", "HISS": "under 1e-24", "r²SCAN": "under 1e-24"}, "in_HSE06": {"coupling_eV_per_u½Å": 0.002, "coupling_taken_at": "V_Al(0)", "Sommerfeld_factor_at_300_K": 8.0}}, "agreement_between_methods": {"the_level_lies": {"in the gap's upper half": "HSE06, DD-r²SCAN, HISS and r²SCAN"}, "the_lower_barrier_on_the_curves_is": {"the electron's": "HSE06, DD-r²SCAN, HISS and r²SCAN"}, "the_electron's_capture_is": {"inverted": "HSE06, DD-r²SCAN, HISS and r²SCAN"}, "the_hole's_capture_is": {"inverted": "HSE06, DD-r²SCAN, HISS and r²SCAN"}, "range_of_λ_among_the_hybrids_as_percent_of_its_mean": 13}, "atoms_in_HSE06": {"orbital_that_takes_the_carrier": "By Löwdin's projections at x = 0.5 and one k-point, which can make like atoms differ, it has 65% on V1 (mostly d) and 12% on As1 (mostly p), and 2% on the half of the atoms that is furthest from the defect.", "bonds_and_near_distances_that_change_most_Å_from_0_to_-1": ["As3–V1 2.481 → 2.535", "As4–V1 2.481 → 2.535", "As2–V1 2.481 → 2.535", "As1–V1 2.481 → 2.523", "Al1–As1 2.459 → 2.418", "Al2–As1 2.459 → 2.418"], "columns": "atom | place at x = 0, in Å from the defect's middle | move to x = 1, in Å | moments at x = 0 and 1, in μB | Bader charges likewise", "nearest_atoms": ["V1 | 0.00 0.00 0.00 | -0.09 0.09 -0.08 | 2.04 2.64 | 1.29 1.13", "As1 | -1.43 1.43 -1.43 | -0.11 0.11 -0.11 | -0.01 0.03 | -1.87 -2.00", "As2 | -1.43 -1.43 1.43 | 0.03 -0.02 0.01 | -0.01 0.04 | -1.87 -1.96", "As3 | 1.43 -1.43 -1.43 | 0.01 -0.01 0.03 | -0.01 0.04 | -1.88 -1.96", "As4 | 1.43 1.43 1.43 | 0.01 -0.03 0.01 | -0.01 0.04 | -1.88 -1.96", "Al1 | 0.00 2.85 -2.85 | -0.02 0.02 -0.02 | 0.00 0.01 | 2.07 2.08", "Al2 | -2.85 2.85 0.00 | -0.02 0.02 -0.02 | 0.00 0.01 | 2.07 2.08", "Al3 | -2.85 0.00 2.85 | 0.03 -0.04 -0.02 | 0.00 0.01 | 2.07 2.07"]}, "curves_in_HSE06": {"columns": "x | Q in u½Å | the cell's energy in eV above its own minimum, of V_Al(0) | of V_Al(-1). Brackets mark a point that the curve leaves out, as one charge's electrons are changing their state there or before it, and a dash one that wasn't obtained.", "points": ["-3.92 | -9.14 | 2.579 | –", "-2.83 | -6.60 | 1.387 | –", "-1.83 | -4.26 | 0.593 | –", "-0.88 | -2.04 | 0.138 | (0.458)", "0.00 | 0.00 | 0.000 | 0.168", "0.25 | 0.58 | 0.012 | 0.095", "0.50 | 1.16 | 0.046 | 0.042", "0.75 | 1.75 | 0.104 | 0.011", "1.00 | 2.33 | 0.184 | 0.000", "1.91 | 4.44 | 0.664 | 0.142", "2.86 | 6.65 | 1.476 | 0.600", "3.84 | 8.95 | 2.607 | 1.394", "4.90 | 11.40 | (4.044) | 2.589"]}, "host_crystal": {"primitive_cell_Å": ["2.8394 -2.8394 0.0000", "-2.8394 0.0000 -2.8393", "2.8394 2.8394 0.0000"], "supercell_matrix": [[-3, -6, -3], [-3, 0, 3], [-3, 0, -3]], "nearest_image_Å": 17, "means_over_directions_in_r²SCAN": {"optical_permittivity": 8.26, "static_permittivity": 10.3, "mean_longitudinal_optical_phonon_meV": 49}, "masses_of_one_band_and_valley_in_HSE06": {"electron": {"density_of_states": 0.35, "harmonic_mean": 0.31}, "hole": {"density_of_states": 0.94, "harmonic_mean": 0.25}}}, "run_times": ["HSE06 relaxation and search for lower electronic states in our DFT code, 3 runs (216 atoms): 43 to 65 s each on one H100.", "HSE06 in our DFT code: both charges' relaxations, the points of both curves, and the searches for lower electronic states (216 atoms): 651 s on one H100.", "HSE06 relaxation of the perfect supercell, and band edges in the primitive cell, in our DFT code (216 atoms): 20 s on one H100.", "HSE06 electron–phonon couplings with the band edges in our DFT code (216 atoms): 417 s on one H100.", "DD-r²SCAN in our DFT code: both charges' relaxations, the points of both curves, and the searches for lower electronic states (216 atoms): 926 s on one H100.", "DD-r²SCAN relaxation of the perfect supercell, and band edges in the primitive cell, in our DFT code (216 atoms): 21 s on one H100.", "HISS in our DFT code: both charges' relaxations, the points of both curves, and the searches for lower electronic states (216 atoms): 852 s on one H100.", "HISS relaxation of the perfect supercell, and band edges in the primitive cell, in our DFT code (216 atoms): 25 s on one H100.", "r²SCAN in our DFT code: both charges' relaxations, the points of both curves, and the searches for lower electronic states (216 atoms): 4,551 s on 32 vCPUs (AMD EPYC 9755).", "r²SCAN relaxation of the perfect supercell, and band edges in the primitive cell, in our DFT code (216 atoms): 82 s on 32 vCPUs (Intel Xeon 6975P-C)."]}